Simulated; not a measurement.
{"formula": "CdIn2O4", "space_group": "Fd-3m", "property": "infrared spectrum", "method": {"name": "r²SCAN, from the harmonic vibrations at Γ and the Born charges", "program": "dft", "known_error": "In our tests of r²SCAN on 200 measured infrared and Raman lines of 41 crystals, half of the frequencies were within 1.6% and nine in ten within 7%, soft ones worst, but no intensity was compared with a measurement."}, "notes": ["By symmetry, the optical modes are A1g + Eg + 3T2g, seen in Raman spectra alone; 4T1u, seen in infrared spectra alone; and 2A2u + 2Eu + T1g + 2T2u, seen in neither.", "Only a few kinds of bond are examined in naming a mode's motion, so it may also stretch others.", "The lines are at their harmonic, transverse frequencies. Stability away from Γ wasn't calculated. Intensities are areas, averaged over directions and for a mole of the formula as it's written. A relative one has the largest as 100, and is null where symmetry forbids the line. Only the main shares of the kinetic energy are given.", "The remaining notes are on the crystal's structure and ground state.", "The gap of an oxide of Zn, Cd, In or tetravalent Sn in r²SCAN is often half the real one."], "structure": {"origin_choice": 2, "cell": {"a": 9.201}, "sites": [["Cd", "8a", 0.125, 0.125, 0.125], ["In", "16d", 0.5, 0.5, 0.5], ["O", "32e", 0.2631, 0.2631, 0.2631]], "relaxed_in": "r²SCAN", "starting_structure": "a measured one from the Crystallography Open Database"}, "values": {"infrared_active_lines": 4, "strongest_line_cm-1": 359, "its_intensity_km_per_mol": 3446, "total_intensity_km_per_mol": 4149, "highest_polar_longitudinal_frequency_cm-1": 564, "lines": [{"frequency_cm-1": 86, "symmetry": "T2u", "relative_intensity": null, "raman_active": false, "kinetic_energy": "In 92%"}, {"frequency_cm-1": 115, "symmetry": "T1u", "relative_intensity": 1, "raman_active": false, "kinetic_energy": "Cd 54%, In 37%"}, {"frequency_cm-1": 123, "symmetry": "T2g", "relative_intensity": null, "raman_active": true, "kinetic_energy": "Cd 97%"}, {"frequency_cm-1": 162, "symmetry": "Eu", "relative_intensity": null, "raman_active": false, "kinetic_energy": "In 98%"}, {"frequency_cm-1": 236, "symmetry": "T1u", "relative_intensity": 2, "raman_active": false, "kinetic_energy": "In 80%, Cd 17%"}, {"frequency_cm-1": 292, "symmetry": "A2u", "relative_intensity": null, "raman_active": false, "kinetic_energy": "In 98%"}, {"frequency_cm-1": 305, "symmetry": "T1g", "relative_intensity": null, "raman_active": false, "kinetic_energy": "O 100%", "motion": "stretches In–O"}, {"frequency_cm-1": 329, "symmetry": "Eg", "relative_intensity": null, "raman_active": true, "kinetic_energy": "O 100%", "motion": "stretches In–O"}, {"frequency_cm-1": 359, "symmetry": "T1u", "relative_intensity": 100, "raman_active": false, "kinetic_energy": "O 80%, In 20%", "motion": "stretches In–O"}, {"frequency_cm-1": 377, "symmetry": "T2u", "relative_intensity": null, "raman_active": false, "kinetic_energy": "O 92%", "motion": "stretches In–O"}, {"frequency_cm-1": 411, "symmetry": "T2g", "relative_intensity": null, "raman_active": true, "kinetic_energy": "O 97%", "motion": "stretches In–O and Cd–O"}, {"frequency_cm-1": 465, "symmetry": "Eu", "relative_intensity": null, "raman_active": false, "kinetic_energy": "O 98%", "motion": "stretches In–O"}, {"frequency_cm-1": 480, "symmetry": "T1u", "relative_intensity": 17, "raman_active": false, "kinetic_energy": "O 93%", "motion": "stretches In–O and Cd–O"}, {"frequency_cm-1": 518, "symmetry": "T2g", "relative_intensity": null, "raman_active": true, "kinetic_energy": "O 100%", "motion": "stretches In–O"}, {"frequency_cm-1": 586, "symmetry": "A2u", "relative_intensity": null, "raman_active": false, "kinetic_energy": "O 98%", "motion": "stretches Cd–O and In–O"}, {"frequency_cm-1": 602, "symmetry": "A1g", "relative_intensity": null, "raman_active": true, "kinetic_energy": "O 100%", "motion": "stretches Cd–O and In–O"}]}, "ground_state": {"method": "r²SCAN", "program": "dft", "energy_above_hull_meV_per_atom": 0, "magnetic_order": "none"}, "notes_on_the_results": {"notes": ["The Born charges, as means over directions and each element's atoms, are 2.45 for Cd, 3.12 for In and −2.17 for O. A flat surface's strongest phonon polariton, at which the permittivity is −1, lies at 540 cm⁻¹, and most of its motion is that of lines of higher frequency than the one at 359 cm⁻¹."]}, "run_times": {"this_property": ["r²SCAN DFPT Γ-point phonons, permittivity and Born charges with their ground state (14 atoms, 4×4×4 k-mesh, further k-points of its own for the field's response): 59 s on 4 vCPUs (AMD EPYC 9R45)."]}}